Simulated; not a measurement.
{"formula": "Nb6NiAl2", "space_group": "P-62m", "property": "relaxed structure and formation energy", "method": {"name": "r²SCAN", "program": "dft", "known_error": "On alloys and other crystals with few anions or none in our tests, it missed measured formation enthalpies by 0.05 eV per atom and volumes by 1.5% on average. Its competing phases and elements may have used any of our builds. Put on one zero, their energies agreed within 0.13 meV per atom in nine of ten, but about one magnetic run in fifty ended in another state."}, "notes": ["A learned potential took the relaxation's first steps, and DFT finished it. No distortion of lower symmetry was looked for, except any that an order of spins or orbitals brings, so the crystal may be unstable against one.", "The hull is built from a list of measured and predicted phases of these elements, in the same method. Most of those were relaxed by a learned potential and then loosely by DFT, which in a few left the potential's cell as it was.", "In our tests the cohesive energies of 22 transition metals missed by 0.4 eV per atom on average, and a compound carries its elements' errors in proportion.", "The states at the Fermi level are averaged over about 0.1 eV.", "A label such as Nb1 counts that element's sites, in the structure's order.", "The formation energy is relative to bcc Nb, ferromagnetic fcc Ni and fcc Al.", "Our list of phases has no other structure of this formula, so none was compared."], "structure": {"cell": {"a": 7.182, "c": 3.418}, "sites": [["Nb", "3f", 0.4056, 0, 0], ["Nb", "3g", 0.747, 0, 0.5], ["Ni", "1a", 0, 0, 0], ["Al", "2d", "1/3", "2/3", 0.5]], "relaxed_in": "r²SCAN", "before_relaxation": {"source": "a calculated one from the Alexandria database", "space_group": "P-62m", "cell": {"a": 7.201, "c": 3.449}, "sites": [["Nb", "3f", 0.4039, 0, 0], ["Nb", "3g", 0.7453, 0, 0.5], ["Ni", "1a", 0, 0, 0], ["Al", "2d", "1/3", "2/3", 0.5]]}}, "values": {"formation_energy_eV_per_atom": -0.192, "energy_above_hull_meV_per_atom": 97, "cohesive_energy_eV_per_atom": 5.79, "band_gap_eV": 0.0, "states_at_fermi_level_per_eV_per_atom": 0.7, "unenhanced_sommerfeld_coefficient_mJ_per_K2_per_mol_of_atoms": 1.64, "density_g_per_cm3": 7.29, "volume_Å3_per_atom": 16.97, "magnetic_order": "none", "dimensions_of_bonding": 3, "is_polar": false, "nearest_neighbours_Å": {"Nb–Ni": 2.49, "Nb–Al": 2.73}, "neighbours": {"Nb1": "4 Al at 2.77 Å, 1 Ni at 2.91 Å and 8 Nb (2 at 2.99, 4 at 3.07 and 2 at 3.42 Å)", "Nb2": "2 Ni at 2.49 Å, 2 Al at 2.73 Å and 10 Nb at 2.99 to 3.42 Å", "Ni": "9 Nb (6 at 2.49 and 3 at 2.91 Å)", "Al": "9 Nb (3 at 2.73 and 6 at 2.77 Å)"}, "shortest_distances_of_other_pairs_Å": {"Ni–Ni": 3.42, "Al–Al": 3.42}, "lowest_mixture_of_other_formulas": [{"formula": "Nb2Al", "space_group": "P4_2/mnm", "share_of_atoms": 0.667, "formation_energy_eV_per_atom": -0.349, "structure_is_from": "the Materials Project"}, {"formula": "Nb2Ni", "space_group": "I4/mcm", "share_of_atoms": 0.333, "formation_energy_eV_per_atom": -0.169, "structure_is_by_analogy": true}], "energy_above_that_mixture_meV_per_atom": 97}, "notes_on_the_results": {"notes": ["No lower state came from starting with parallel or opposed spins."]}, "run_times": {"relaxation_and_ground_state": ["The learned potential PET-OMat, first guess at the structure, which DFT may not use (9 atoms): 13 s on 4 vCPUs (AMD EPYC).", "r²SCAN single point, 8 runs: from 12 s (9 atoms, 250 k-points, light settings) to 1.7 min (18 atoms, 5×5×5 k-mesh, spin-polarised, light settings) on 4 vCPUs (Intel Xeon), summing to 4.2 min.", "r²SCAN single point, 2 runs (18 atoms, 180 k-points, spin-polarised, light settings): 44 to 53 s each on 16 vCPUs (Intel Xeon).", "r²SCAN relaxation (9 atoms, 275 k-points, 6 steps): 33 s on 4 vCPUs (Intel Xeon).", "r²SCAN single point with band energies (9 atoms, 432 k-points, bands at 140 k-points): 6 s on 16 vCPUs (AMD EPYC).", "Together these used 48 vCPU-minutes."]}}